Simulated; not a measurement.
{"formula": "Si5O(PO4)6", "space_group": "R-3", "property": "point defect", "of": {"defect": "F on O's site", "site": ["O", "18f", 0.0647, 0.2092, 0.9593]}, "method": {"name": "r²SCAN supercell at one k-point, searched from several starting structures in PBEsol, corrected for its size, and set against HSE06's band edges", "program": "VASP 6.6.1, with our DFT code for the band edges and the permittivity, and pydefect 0.10.1 for the correction"}, "notes": ["The remaining notes are on the crystal's structure and ground state.", "The gap in r²SCAN is typically 20 to 30% too narrow, by our tests."], "caution": "Some of these results are doubtful; see the notes after them.", "structure": {"cell": {"a": 7.868, "c": 24.196}, "sites": [["Si", "3a", 0, 0, 0], ["Si", "6c", 0, 0, 0.1799], ["Si", "6c", 0, 0, 0.4342], ["P", "18f", 0.0191, 0.2856, 0.9075], ["O", "3b", 0, 0, 0.5], ["O", "18f", 0.0206, 0.8188, 0.4101], ["O", "18f", 0.0647, 0.2092, 0.9593], ["O", "18f", 0.0804, 0.8742, 0.7783], ["O", "18f", 0.0828, 0.87, 0.1374]], "relaxed_in": "r²SCAN", "starting_structure": "a calculated one from the Materials Project"}, "values": {"host_band_gap_eV": 7.84, "stable_charges": [1, -1], "transition_levels": [{"charges": "+1/-1", "above_valence_band_eV": 4.83, "below_conduction_band_eV": 3.01}], "formation_energy_with_fermi_level_at_valence_band_top_eV": {"+1": -2.57, "0": 2.73, "-1": 7.09}, "formation_energy_with_fermi_level_in_mid_gap_eV": 1.35, "growth_for_these_energies": {"favours_the_defect": "most", "chemical_potentials_from_elements_at_0_K_eV": {"F": -3.5, "O": -3.17}, "in_equilibrium_with": ["elemental P", "solid SiP₂O₇ from the Materials Project", "solid SiF₄ from the Materials Project"]}, "capture_of_a_carrier": {"charge_before": -1, "captures": "hole", "zero_phonon_line_eV": 4.37, "relaxation_energy_eV": 1.78, "mean_phonon_energy_meV": 78, "huang_rhys_factor": 22.9, "classical_barrier_to_nonradiative_capture_eV": 0.94, "emission_peak_if_radiative_eV": 2.59, "emission_width_at_300_K_eV": 0.92}}, "ground_state": {"method": "r²SCAN", "program": "our DFT code", "energy_above_hull_meV_per_atom": 0, "magnetic_order": "none"}, "notes_on_the_results": {"notes": ["Charges from +1 to −1 were calculated, in a supercell of 108 atoms whose images lie 9.3 Å apart. There, at one mean-value k-point, away from Γ, VASP relaxed 14 defect structures with PBEsol, and then, with r²SCAN, the best at each charge that the defect held. A relaxation stops, often at its first step in the second functional, once it is predicted to gain under 4 meV more in the first or 8 meV in the second, and that gain is counted. One that runs out of steps may have up to 50 meV left. The size correction (after Kumagai and Oba) uses a static permittivity of 5.0 to 5.4 by axis. Of three sites it is on the one that is lowest at a charge of +1, by 0.09 and 0.42 eV in PBEsol. Its other charges were started only there, and on another site its levels may differ. Of the five sites that O has, only three were calculated.", "Aligned by the mean electrostatic potential, HSE06's valence-band top lies 0.90 eV below r²SCAN's, and its conduction-band bottom 0.26 eV above r²SCAN's, whose gap is 6.69 eV with the supercell's settings. Unless it is said below, a deep level stays put while those edges move, so its depth changes by that edge's shift.", "The level (+1/−1) takes more than one electron at once (negative U), and there the charge 0 lies 0.46 eV higher.", "At a charge of +1, it has 1 P at 1.57 Å, where O had 1 P at 1.51 Å and 1 Si at 1.76 Å (of which 1 Si is now 2.26 Å away), and lies 0.3 Å off the site. At a charge of −1, it has 1 Si at 1.62 Å, where O had 1 P at 1.51 Å and 1 Si at 1.76 Å (of which 1 P is now 3.00 Å away), and one P atom has moved 1.3 Å away from the defect's site.", "At a charge of −1 the defect can capture a hole from the valence-band top, which frees 4.37 eV. The atoms then move, by 3.8 amu^½ Å in mass-weighted distance, and give 1.78 eV to phonons, so the emission peaks at 2.59 eV. Of that relaxation, 0.34 eV is the correction for the cell's size, mostly for the ions' polarisation beyond it. The motion and its forces are only those within the cell. By the forces that set off that motion, the phonons' mean energy is 78 meV, and so the Huang–Rhys factor is 23. That makes the band 0.88 eV wide at half its height in the cold, and 0.92 eV at 300 K. The two states' parabolas cross 0.94 eV up, which is the classical barrier to capture without light. Any error in HSE06's gap passes into these energies. This capture is at the level (0/−1), 4.37 eV above the valence-band top and 3.48 eV below the conduction-band bottom. That isn't among the levels above, since the state at a charge of 0 misses being stable by 0.46 eV where it comes nearest. In that state, with one unpaired electron and 47% of the atoms' spin on one P, it has 1 Si at 1.64 Å, where O had 1 P at 1.51 Å and 1 Si at 1.76 Å (of which 1 P is now 2.62 Å away), and one P atom has moved 1.0 Å away from the defect's site. Stiff modes rule the phonons' mean energy, so the Huang–Rhys factor is a lower bound. The hole is taken from its band's edge, though by this method it first traps itself in this crystal, by 0.84 eV, which would lower the zero-phonon line by as much. In our tests in GaN, this method's emission peaks were 0.15 to 0.9 eV too low.", "F₂ and O₂ are taken as no richer than at 1000 K and 1 bar, and all else is at 0 K. With the Fermi level less than 2.57 eV above the valence-band top, or less than 0.75 eV below the conduction-band bottom, its energy is below zero, so it would form until it had pushed the Fermi level back.", "Only the nearest neighbours are listed, so longer bonds may be left out. HSE06 often makes so wide a gap too narrow, by a few tenths of an eV or, in the widest, by over 2 eV, so levels may lie further from one edge or both than is given, and one just inside the true gap may be missed. The edges' error also passes into the formation energies of charged states, and of those with a shallow or localised carrier."], "on_the_method": {"known_error": "Twenty donors' levels were 0.15 eV from measured ones on average, but the seven deeper than 0.1 eV were 0.4 off and the worst 1.4; formation energies were 0.5 eV off for Schottky and Frenkel pairs, nearly all in halides, and a like calculation of neutral oxygen vacancies was 0.8 eV off."}}, "run_times": {"this_property": ["Our DFT code, r²SCAN single point (36 atoms, 25 k-points): 10 s on 4 vCPUs (AMD EPYC).", "Our DFT code, HSE06 single point with band energies (36 atoms, 16 k-points, bands at 1 k-point): 66 s on 16 vCPUs (AMD EPYC).", "Our DFT code, r²SCAN single point with band energies (36 atoms, 4×4×4 k-mesh, bands at 4 k-points): 8 s on 16 vCPUs (AMD EPYC).", "Our DFT code, r²SCAN DFPT Γ-point phonons, permittivity and Born charges with their ground state (36 atoms, 25 k-points, further k-points of its own for the field's response): 82 s on 16 vCPUs (AMD EPYC).", "pydefect, finite-size charge corrections, 14 runs: 2 to 3 s each on 4 vCPUs (AMD EPYC), summing to 36 s.", "Its runs, timed or not, include those on the perfect crystal, and any on an element, but not those behind its hull of competing phases."]}}